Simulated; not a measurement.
{"step": "Si2H6* → 2 SiH3*", "covered_by": "PF3*, 3 in the cell, or 3.1 a nm²", "face": "CsCl-type RuSi(110)", "about": "Part of a network of reactions for the thermal atomic layer deposition of RuSi on itself. The slab was cut from the crystal at rev-vdW-DF2's lattice (a = 2.931 Å), and is 6.3 Å thick, with its lowest 50% of atoms held and Ru and Si outermost. In rev-vdW-DF2 it had the lowest surface energy of 8 endings of 5 low-index faces that aren't polar, each in its smallest cell, at chemical potentials midway between those of the film's equilibria with its two neighbouring solids. In rev-vdW-DF2's tests of this slab with Cl, CO and an adatom, a finer k-mesh than the energies' moved an energy of adsorption by up to 0.03 eV (1.5%), a wider cell (where the site was the same) by 0.02 eV (1.1%), and more held layers by 0.04 eV (2.2%), where the percentages are of those energies' mean size. The film is taken to be this form of the crystal, though it may grow in another, or be amorphous.", "method": "Plane-wave PAW DFT in our DFT code. rev-vdW-DF2 made the structures and vibrations, from starts that learned potentials proposed, and r²SCAN+rVV10, optB88-vdW and RPBE are single points on those structures. optB88-vdW is close kin to rev-vdW-DF2, so their agreement shows little. RPBE has no dispersion, so it binds large fragments too weakly, to the slab and to each other. A star marks what is adsorbed. Energies are electronic, with no zero-point energy unless they say so. PET-MAD ran with D3 dispersion. The slab is Ru32Si32, with its lowest 32 atoms held, in a cell of 0.97 nm² by 22.5 Å, with a dipole correction. Its k-mesh is 2×2 shifted for structures and 3×3 for energies, which are extrapolated from a Gaussian smearing of 0.2 eV. Each energy had a search for lower electronic states. rev-vdW-DF2's also tested for a magnet, and the other methods have spin only where it found one. In a bond or a structure the slab's atoms are marked (s) and the layer's (l), and z is from the slab's highest atom under the layer alone. Atoms count as bonded within 1.22 times the sum of their covalent radii plus 0.1 Å, and hollows of different stacking aren't told apart. Wavenumbers are with the slab held still, so by the reduced mass the stretch of a bond to one of its atoms is too low, by up to about half where that atom is much the lighter. The layer is held still too, so the stretch of a heavy atom's bond to one of its light atoms can be several times too low. The layer's copies are spectators, and whatever the equation names is added to them. Every structure has that same count, which stay whole on the slab but are arranged anew, and its energy is taken against the layer alone, as its own search arranged it, which needn't be the lowest way. What is added can squeeze the spectators into the rest of a small cell, which can cost more than on a wide face at this coverage. Only a metal atom that is added, bare or in a complex, may bond to spectators, and not if one of its ligands is their like. Any other bond to one counts as another species, and so as another step. Whether such a layer would form, or last at a process's temperature, isn't tested here. Each reactant and product is at its lowest found, in a cell of its own with the whole layer. But Si2H6* was sought by landing the free molecule, so a lower form may lie behind a barrier. A path may pass through such a form, and the values still count from the given one.", "the_layer_alone_in_rev-vdW-DF2": {"copies_by_their_bonds": {"P to 1 Ru": 3}}, "search": "The learned potential PET-MAD began 36 scans and 80 guesses with the bonds half made, tried tops in 64 further arrangements of the spectators, and refined the lowest. DFT tried 4 of its lowest paths, and a lower one may exist. Moves between sites, of the spectators too, are taken to be faster than the step.", "known_errors": ["Against 15 barriers of small molecules on Ru, Rh, Ir and NiAl, derived from measurements (three are those of functionals that match molecular beams, one of them RPBE), the mean absolute error was 0.41 eV (46% of the mean size) in rev-vdW-DF2, 0.50 (55%) in r²SCAN+rVV10, 0.35 (39%) in optB88-vdW and 0.16 (18%) in RPBE. On average rev-vdW-DF2 put the 7 from the gas 0.56 eV (77%) too low, the 5 splittings on the surface 0.29 eV (31%) too low and the 3 recombinations 0.28 eV (22%) too high. In rev-vdW-DF2, 29 differences between them of over 0.2 eV (0.87 on average) were 58% off, and 86% had the right sign. So rev-vdW-DF2 missed our pass mark (0.2 eV and 25%, with differences under 50% off and 85% right in sign). RPBE met it. Trends between faces are barely tested. No measured case had a halogen, a precursor or a large ligand, or was on Mo or a silicide.", "That check is of clean faces. Among spectators only two values were checked, water's binding among O on Ru and CO's barrier to burning among O on Rh (with 0.44 of a layer, against the measured 0.5), and the mean absolute error was 0.18 eV (20% of the mean size) in rev-vdW-DF2, 0.33 (37%) in r²SCAN+rVV10, 0.18 (21%) in optB88-vdW and 0.27 (30%) in RPBE. These are too few for a pass.", "A lower arrangement may exist. A fragment that is no step's reactant has seldom had such a start.", "Of 161 random states and tops on covered faces, a search twice as long from another seed found one lower by over 0.1 eV for 29 (18%), by 1.12 eV at most, and only a higher one for 25. It found one for 1 of the 2 that had none.", "In 14 random cases with no spin in the narrower cells, VASP's r²SCAN+rVV10 gave the saddles' heights over their two ends within 0.008 eV of this program's on average (1.0% of their mean size), and 0.04 eV at worst."], "outcome": "The top is a saddle that was converged on DFT's forces, with a negative curvature along its mode. DFT relaxations from its two sides gave the structures before and after it. Those could stop at 0.05 eV/Å, so either may be a shelf and no true minimum.", "top_above_the_reactants_eV": {"covered": {"rev-vdW-DF2": 0.97, "r²SCAN+rVV10": 1.08, "optB88-vdW": 0.95, "RPBE": 0.9, "range": "0.18 eV, 18% of their mean size (0.13 eV without RPBE)"}, "clean": {"rev-vdW-DF2": 0.94, "r²SCAN+rVV10": 1.08, "optB88-vdW": 0.85, "RPBE": 0.93}}, "top_above_the_free_molecule_eV": {"covered": {"rev-vdW-DF2": -1.24, "r²SCAN+rVV10": -1.48, "optB88-vdW": -1.03, "RPBE": 0.32, "range": "1.80 eV, 177% of their mean size (0.45 eV without RPBE)", "signs": "differ, but only by RPBE's"}, "clean": {"rev-vdW-DF2": -1.9, "r²SCAN+rVV10": -2.06, "optB88-vdW": -1.7, "RPBE": -0.84}}, "top_above_the_products_eV": {"covered": {"rev-vdW-DF2": 1.27, "r²SCAN+rVV10": 1.23, "optB88-vdW": 1.28, "RPBE": 1.45, "range": "0.22 eV, 17% of their mean size (0.05 eV without RPBE)"}, "clean": {"rev-vdW-DF2": 0.89, "r²SCAN+rVV10": 0.98, "optB88-vdW": 0.84, "RPBE": 0.92}}, "reaction_energy_eV": {"covered": {"rev-vdW-DF2": -0.31, "r²SCAN+rVV10": -0.15, "optB88-vdW": -0.33, "RPBE": -0.55, "range": "0.40 eV, 119% of their mean size (0.18 eV without RPBE)", "signs": "agree"}}, "rise_of_the_top_from_the_clean_face_eV": {"rev-vdW-DF2": 0.65, "r²SCAN+rVV10": 0.59, "optB88-vdW": 0.67, "RPBE": 1.16, "range": "0.57 eV, 74% of their mean size (0.08 eV without RPBE)", "signs": "agree"}, "entrance": "PET-MAD pressed the molecule through the layer onto the slab and lifted it off in several ways, and DFT relaxed only the highest point of the lowest one or two, with the height of its centre held and springs that keep its bonds from stretching far, which can raise it. A point whose layer then moved by over 0.8 Å is passed over, so the easiest way in may be lower. It lay 4.2 Å from the slab, and at -0.22 eV against the free molecule in rev-vdW-DF2. So no clear barrier over the gas was seen, but the potential may hide one further in. The layer moved by up to 0.5 Å in that relaxation, so a point further in may lie higher.", "rates": {"about": "By transition-state theory, at kT/h over the highest in free energy of the top and the two sides, with no tunnelling, diffusion or count of equivalent paths. Where two fragments meet, a constant is per site, and is to be multiplied by both coverages. The adsorbate's atoms vibrate harmonically on a rigid slab, with imaginary modes and those under 50 cm⁻¹ raised to that, which understates the entropy of what is loosely bound. They leave out the layer's own vibrations and the entropy of its arrangements.", "°C": [200, 300, 400], "forward": {"rev-vdW-DF2_zero_point_change_to_the_top_eV": -0.02, "rev-vdW-DF2_prefactor_over_the_top_at_300_°C_per_s": "3.6e+12", "log10_rate_constant_per_s": {"rev-vdW-DF2": [2.5, 4.2, 5.5], "r²SCAN+rVV10": [1.2, 3.2, 4.6], "optB88-vdW": [2.6, 4.4, 5.6], "RPBE": [3.1, 4.8, 5.9], "range": [1.9, 1.6, 1.3], "range_without_RPBE": [1.4, 1.2, 1.0]}}, "backward": {"rev-vdW-DF2_zero_point_change_to_the_top_eV": 0.02, "rev-vdW-DF2_prefactor_over_the_top_at_300_°C_per_s": "2.4e+12", "log10_rate_constant_per_s": {"rev-vdW-DF2": [-1.4, 1.0, 2.7], "r²SCAN+rVV10": [-1.0, 1.4, 3.0], "optB88-vdW": [-1.5, 0.9, 2.6], "RPBE": [-3.3, -0.5, 1.4], "range": [2.3, 1.9, 1.6], "range_without_RPBE": [0.5, 0.5, 0.4]}}, "from_the_gas": {"about": "Of an ideal gas that is trapped at every collision, and then either leaves or takes this step, on 15 sites a nm². It assumes a free way to where the path begins, which may be a ready hole in the layer, so the real chance may be orders of magnitude lower.", "collisions_per_site_and_s_at_10_Pa": [10000.0, 9300.0, 8600.0], "log10_chance_per_collision_if_the_way_in_is_free": {"rev-vdW-DF2": [0.0, 0.0, 0.0], "r²SCAN+rVV10": [0.0, 0.0, 0.0], "optB88-vdW": [0.0, 0.0, 0.0], "RPBE": [-9.4, -8.7, -8.1], "range": [9.4, 8.7, 8.1], "range_without_RPBE": [0.0, 0.0, 0.0]}}}, "in_rev-vdW-DF2": {"apart": {"Si2H6*": "Si to 2 Ru and 1 Si; H to 1 Ru (×2); Si to 2 Ru", "SiH3*": "Si to 2 Ru; H to 1 Ru"}, "along_the_path": {"before": {"eV_against_the_top_on_the_structures_mesh": -0.88, "parting_Si1–Si5_Å": 2.82, "bonded": "Si to 2 Ru and 1 Si; H to 1 Ru (×2); Si to 2 Ru"}, "top": {"eV_against_the_top_on_the_structures_mesh": 0.0, "parting_Si1–Si5_Å": 3.22, "bonded": "Si to 2 Ru and 1 Si (×2); H to 1 Ru (×2)"}, "after": {"eV_against_the_top_on_the_structures_mesh": -0.07, "parting_Si1–Si5_Å": 3.38, "bonded": "Si to 1 Ru and 1 Si; H to 1 Ru (×2); Si to 2 Ru and 1 Si"}}, "at_the_top": {"bonds_to_the_slab_Å": {"Si1–Si(s)": [2.39], "Si1–Ru(s)": [2.48, 2.99], "H3–Ru(s)": [1.74], "Si5–Ru(s)": [2.4, 2.64], "Si5–Si(s)": [2.92], "H7–Ru(s)": [1.76]}, "own_bonds_Å": {"Si1–H2": 1.49, "Si1–H3": 1.68, "Si1–H4": 1.49, "Si5–H6": 1.49, "Si5–H7": 1.65, "Si5–H8": 1.5}, "bader_charge_e": 0.26, "bader_charges_e": {"Si1": 1.78, "H2": -0.61, "H3": -0.45, "H4": -0.64, "Si5": 1.91, "H6": -0.62, "H7": -0.49, "H8": -0.64}, "work_function_eV": {"the_layer_alone": 5.3, "with_it": 5.14}, "wavenumbers_cm-1": "38i 132 178 195 268 303 383 444 478 490 599 644 697 698 929 958 1156 1369 1497 1539 2111 2122 2143 2168", "to_the_nearest_spectators_Å": ["H7–F(l) 2.31", "H8–P(l) 3.34", "Si1–P(l) 3.72"], "structure_Å": "Si1 0.00 0.00 1.90; H2 -0.15 1.22 2.74; H3 1.65 0.05 1.56; H4 0.08 -1.11 2.90; Si5 -1.21 -2.98 1.89; H6 -0.24 -3.53 2.88; H7 -2.06 -4.37 1.60; H8 -2.25 -2.25 2.69; Si(s) -1.40 0.37 0.00; Ru(s) 1.38 0.28 -0.14; Ru(s) -0.40 -2.10 -0.19; Si(s) -2.96 -1.93 -0.19; Ru(s) -2.10 -4.37 -0.17; F(l) -3.01 -5.82 3.12; P(l) -5.55 -2.01 2.19; P(l) -2.41 2.82 2.19"}}, "doubts": ["Some of these results are doubtful; see the notes after them."], "notes_on_the_results": {"doubts": ["On PET-MAD 23 of 56 starts of Si2H6* broke up, so it may split where it reaches the slab, as most of those starts put it in a ready hole in the layer. Its state is only the lowest that stayed whole.", "On PET-MAD 32 of 40 starts of Si2H6* on the clean face broke up, so it may split as it lands. Its state is only the lowest that stayed whole.", "In rev-vdW-DF2 the minimum just after the top is shallow, and lies about 1.21 eV above the products' own states. The way on from there wasn't followed, so the barrier may be too low."]}, "run_times": ["a search for a fragment's layers with the learned potential PET-MAD (96 atoms): 1,677 s on 16 vCPUs (AMD EPYC).", "anneals by molecular dynamics, and relaxations with a learned potential, and not DFT (76 atoms): 158 s on one shared H100.", "relaxations with a learned potential, and not DFT (76 atoms): 2 s on one shared H100.", "rev-vdW-DF2 relaxation of a slab in our DFT code, 5 runs (76 atoms): 56 to 110 s each on 16 vCPUs (AMD EPYC).", "rev-vdW-DF2 single point on a slab in our DFT code, with a search for lower electronic states, 3 runs (76 to 84 atoms): 17 to 350 s each on 16 vCPUs (AMD EPYC, Intel Xeon).", "a search for a fragment's poses with the learned potential PET-MAD (72 atoms): 243 s on 16 vCPUs (AMD EPYC).", "a search for a step's saddles with the learned potential PET-MAD, 2 runs (72 to 84 atoms): 1,078 to 3,271 s each on 16 vCPUs (AMD EPYC, Intel Xeon).", "a search for a fragment's poses among spectators with the learned potential PET-MAD (84 atoms): 584 s on 16 vCPUs (Intel Xeon).", "rev-vdW-DF2 search for a saddle and its ends in our DFT code, with the learned potential PET-MAD choosing the steps (84 atoms): 1,678 s on 16 vCPUs (Intel Xeon).", "r²SCAN+rVV10 single point on a slab in our DFT code, with a search for lower electronic states, 2 runs (76 to 84 atoms): 95 to 152 s each on 16 vCPUs (AMD EPYC).", "optB88-vdW single point on a slab in our DFT code, with a search for lower electronic states, 2 runs (76 to 84 atoms): 70 to 138 s each on 16 vCPUs (Intel Xeon).", "RPBE single point on a slab in our DFT code, with a search for lower electronic states, 2 runs (76 to 84 atoms): 33 to 41 s each on 16 vCPUs (AMD EPYC, Intel Xeon).", "rev-vdW-DF2 force constants of an adsorbate by finite differences in our DFT code, 2 runs (84 atoms): 283 to 490 s each on 16 vCPUs (Intel Xeon)."]}